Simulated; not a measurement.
{"formula": "Sc5Ge3", "space_group": "P6_3/mcm", "property": "surface energy and work function", "of": {"face": "(0 0 0 1)", "terminations": ["Sc3Ge3, with 2 Sc at 1.48 Å beneath it as cut", "2 Sc, with Sc3Ge3 at 1.48 Å beneath it as cut"]}, "method": {"name": "r²SCAN on a slab", "program": "dft", "known_error": "In our r²SCAN tests, work functions were 0.2 eV too low on average and up to 0.7 (37 faces of 16 crystals), and five elements' mean surface energies within 21% of measurement; compounds' are untested."}, "notes": ["The surface stress is rough: in our test on one face of a metal, it went from 0.8 to 1.9 N/m with the mesh and the thickness.", "The cut breaks 25.7 Sc–Sc (2.95 to 3.52 Å) and 22.0 Sc–Ge (2.85 to 3.19 Å) bonds per nm², for the two new faces together.", "The slab's two sides differ, so its energy and stress are their means, and any pair of numbers is in the order of the terminations.", "The slab is bare and stoichiometric. A learned potential (PET-OMat) chose its cut and starting positions, from which r²SCAN relaxed it, with its middle held. A reconstruction may have been missed, and no other thickness was tried."], "values": {"mean_surface_energy_J_per_m2": 1.4, "work_function_eV": [4.16, 2.34], "mean_tensile_surface_stress_averaged_over_directions_N_per_m": 0.3, "outer_atoms_move_out_from_slab_middle_A": [{"Sc": -0.17, "Ge": -0.12}, {"Sc": -0.03}]}, "structure": {"cell": {"a": 7.936, "c": 5.902}, "sites": [["Sc", "4d", "1/3", "2/3", 0], ["Sc", "6g", 0.2412, 0, 0.25], ["Ge", "6g", 0.6072, 0, 0.25]], "relaxed_in": "r²SCAN", "starting_structure": "a calculated one from the Materials Project", "slab": {"atoms": 32, "thickness_A": 11.8, "surface_cell": {"a": 7.94, "b": 7.94, "gamma": 120.0}}}, "ground_state": {"method": "r²SCAN", "program": "dft", "energy_above_hull_meV_per_atom": 0, "magnetic_order": "none"}, "notes_on_the_results": {"notes": ["Another cut of this face gives 1.36 J/m²."]}, "run_times": {"this_property": ["The learned potential PET-OMat, first guess at the structure, which DFT may not use (16 atoms): 13 s on 4 vCPUs (AMD EPYC).", "The learned potential PET-OMat, screening and relaxations of candidate slabs, 3 runs (at most 112 atoms): from 52 s (1 face) to 2.5 min (12 faces) on 16 vCPUs, summing to 4.6 min.", "r²SCAN relaxation in a fixed cell, 5 runs (cell with vacuum): from 57 s (32 atoms, 25 k-points, 4 steps) to 13 min (48 atoms, 20 k-points, 6 steps) on 16 vCPUs, summing to 27 min.", "r²SCAN single point, 8 runs: from 7 s (16 atoms, 539 k-points) to 4.0 min (48 atoms, 42 k-points, cell with vacuum) on 16 vCPUs, summing to 13 min.", "Together these used 12 vCPU-hours.", "These runs were for 5 cuts of its faces together."]}}